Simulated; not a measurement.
{"formula": "BaInOsO6", "space_group": "P312", "property": "band gap", "method": {"name": "HSE06, without phonons or spin–orbit coupling", "program": "dft", "known_error": "In our one test on a magnet of a 4d or 5d metal HSE06's gap was about 2 eV wider than the measured one, and in 44 magnetic insulators of 3d metals it missed by 0.7 eV on average."}, "notes": ["Whether the gap is direct is judged in the zone of the magnetic cell, which is twice as large as the crystal's primitive cell and folds its bands.", "Spin–orbit coupling, which is left out, may change this gap.", "An atomic sphere holds only a third to three quarters of a 4d or 5d ion's spin.", "The remaining notes are on the crystal's structure and ground state.", "The magnetic orders were compared without spin–orbit coupling, which is strong on Os, and can change which is lowest.", "r²SCAN can choose the wrong magnetic order, or give one to a crystal that really has none."], "caution": "Some of these results are doubtful; see the notes after them.", "values": {"band_gap_eV": 1.34, "gap_type": "indirect", "least_direct_gap_eV": 1.47, "band_gap_with_spin_orbit_eV": null, "sizes_of_the_largest_moments_within_atomic_spheres_μB": {"Os": 0.43}}, "structure": {"cell": {"a": 5.49, "c": 5.488}, "sites": [["Ba", "1a", 0, 0, 0], ["In", "1d", "1/3", "2/3", 0.5], ["Os", "1f", "2/3", "1/3", 0.5], ["O", "6l", 0.4125, 0.0352, 0.7004]], "relaxed_in": "r²SCAN", "starting_structure": "a calculated one from the Alexandria database"}, "ground_state": {"method": "r²SCAN", "program": "dft", "energy_above_hull_meV_per_atom": 75, "band_gap_eV": 0.21, "band_gap_with_spin_orbit_eV": 0.15, "magnetic_order": "antiferromagnetic"}, "notes_on_the_results": {"notes": ["HSE06 can hold up moments and open a false gap in a compound of a 4d or 5d metal that is really a metal, as many ruthenates and molybdates are.", "HSE06 with spin–orbit coupling isn't set up here for magnets. The change that the coupling makes in r²SCAN would leave a gap of 1.27 eV, but what it does to this partly filled shell there needn't hold in HSE06.", "The remaining notes are on the crystal's structure and ground state.", "In its magnetic order, a distortion shifts atoms by up to 0.01 Å, which is averaged out in the structure that is given."]}, "run_times": {"this_property": ["HSE06 single point with band energies, 4 runs (18 atoms, 30 k-points, spin-polarised): from 77 s to 1.7 min (both of those: bands at 5 k-points) on 16 vCPUs (Intel Xeon), summing to 6.2 min."]}}